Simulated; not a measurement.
{"formula": "CsIr(SO4)2", "space_group": "C2/m", "property": "relaxed structure and formation energy", "method": {"name": "r²SCAN", "program": "dft", "known_error": "On oxides and halides in our tests, it missed measured formation enthalpies by 0.07 eV per atom and volumes by 1% on average. Its competing phases and elements may have used any of our builds. Put on one zero, their energies agreed within 0.13 meV per atom in nine of ten, but about one magnetic run in fifty ended in another state."}, "notes": ["A learned potential took the relaxation's first steps, and DFT finished it. No distortion of lower symmetry was looked for, except any that an order of spins or orbitals brings, so the crystal may be unstable against one.", "The values with spin–orbit coupling rest on a further run, with no atom moved. All the others leave it out.", "The hull is built from a list of measured and predicted phases of these elements, in the same method. Most of those were relaxed by a learned potential and then loosely by DFT, which in a few left the potential's cell as it was.", "In our tests the cohesive energies of 22 transition metals missed by 0.4 eV per atom on average, and a compound carries its elements' errors in proportion.", "A label such as O1 counts that element's sites, in the structure's order.", "The formation energy is relative to bcc Cs, fcc Ir, orthorhombic S₈ and O₂ molecules.", "In our tests on compounds of Rh, Ir, Pd, Pt or Au with oxygen or a halogen, the gap in r²SCAN was typically 30 to 50% narrower than HSE06's, which may itself be too wide."], "values": {"formation_energy_eV_per_atom": -1.422, "energy_above_hull_meV_per_atom": 0, "cohesive_energy_eV_per_atom": 4.46, "band_gap_eV": 2.2, "gap_is_direct": false, "least_direct_gap_eV": 2.22, "density_g_per_cm3": 4.73, "volume_Å3_per_atom": 15.12, "magnetic_order": "none", "formation_energy_with_spin_orbit_eV_per_atom": -1.431, "band_gap_with_spin_orbit_eV": 2.17, "least_direct_gap_with_spin_orbit_eV": 2.19, "dimensions_of_bonding": 3, "is_polar": false, "nearest_neighbours_Å": {"S–O": 1.45, "Ir–O": 2.04, "Cs–O": 3.17}, "neighbours": {"Cs": "10 O (6 at 3.17 and 4 at 3.26 Å)", "Ir": "6 O (2 at 2.04 and 4 at 2.05 Å) [IrO₆ octahedron, angles 86 to 94°]", "S": "4 O (1 at 1.45, 1 at 1.48 and 2 at 1.51 Å)", "O1": "1 S at 1.48 Å and 1 Ir at 2.04 Å (S–O–Ir 134°)", "O2": "1 S at 1.45 Å and 3 Cs (1 at 3.17 and 2 at 3.26 Å)", "O3": "1 S at 1.51 Å, 1 Ir at 2.05 Å (S–O–Ir 131°) and 1 Cs at 3.17 Å"}, "lowest_mixture_of_other_formulas": [{"formula": "Cs2S5O16", "space_group": "P2_1", "share_of_atoms": 0.565, "formation_energy_eV_per_atom": -1.485, "structure_is_from": "OQMD"}, {"formula": "IrO2", "space_group": "P4_2/mnm", "share_of_atoms": 0.231, "formation_energy_eV_per_atom": -0.949, "structure_is_from": "the Materials Project"}, {"formula": "Cs2S2O7", "space_group": "P-1", "share_of_atoms": 0.188, "formation_energy_eV_per_atom": -1.809, "structure_is_by_analogy": true}, {"formula": "Ir2S3", "space_group": "Pbcn", "share_of_atoms": 0.016, "formation_energy_eV_per_atom": -0.505, "structure_is_from": "the Materials Project"}], "energy_above_that_mixture_meV_per_atom": -16}, "structure": {"cell": {"a": 8.072, "b": 5.232, "c": 8.676, "beta": 98.02}, "sites": [["Cs", "2a", 0, 0, 0], ["Ir", "2c", 0, 0, 0.5], ["S", "4i", 0.3824, 0, 0.6773], ["O", "4i", 0.2552, 0, 0.5368], ["O", "4i", 0.3191, 0, 0.8253], ["O", "8j", 0.0078, 0.2684, 0.3285]], "relaxed_in": "r²SCAN", "before_relaxation": {"source": "a calculated one, made by putting other elements into a structure from the Materials Project or the Crystallography Open Database and relaxing it with the learned potential PET-OMat", "space_group": "C2/m", "cell": {"a": 8.273, "b": 5.237, "c": 8.843, "beta": 96.67}, "sites": [["Cs", "2a", 0, 0, 0], ["Ir", "2c", 0, 0, 0.5], ["S", "4i", 0.3746, 0, 0.6784], ["O", "4i", 0.25, 0, 0.5424], ["O", "4i", 0.3147, 0, 0.827], ["O", "8j", 0.018, 0.2658, 0.3294]]}}, "notes_on_the_results": {"notes": ["Through its 6 O, Ir shares corners with 6 S. Through its 4 O, S shares corners with 3 Ir. That count leaves out Cs.", "Another structure of this formula, one from Alexandria in space group R-3, is level with the crystal, and has nearly the same volume.", "No moments survive from a start with parallel spins.", "The band gap is indirect, from the zone-boundary point k = (0.5, 0.5, −0.5) to the zone-boundary point k = (0.5, 0.5, 0). The least direct gap lies at a point near k = (0.33, 0.5, −0.42). Here k is in the reciprocal axes of the conventional cell."]}, "run_times": {"relaxation_and_ground_state": ["The learned potential PET-MAD, first guess at the structure, which DFT may not use (12 atoms): 13 s on 4 vCPUs (Intel Xeon).", "r²SCAN single point, 3 runs (12 atoms): from 5 s (36 k-points) to 12 s (240 k-points) on 4 vCPUs (AMD EPYC), summing to 25 s.", "r²SCAN relaxation (12 atoms, 50 k-points, 8 steps): 23 s on 4 vCPUs (Intel Xeon).", "r²SCAN single point with band energies (12 atoms, 64 k-points, bands at 104 k-points): 6 s on 16 vCPUs (AMD EPYC).", "r²SCAN single point with band energies, 2 runs (12 atoms, 64 k-points): 8 s (bands at 15 k-points) and 21 s (bands at 45 k-points) on 4 vCPUs.", "r²SCAN+SOC single point with band energies (12 atoms, 36 k-points, bands at 10 k-points): 4 s on 16 vCPUs (AMD EPYC).", "Together these used 8.7 vCPU-minutes."]}}